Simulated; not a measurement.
{"formula": "ZnMnAl4Se8", "space_group": "P-4", "property": "surface energy and band edges", "of": {"face": "(1 0 0)", "terminations": ["Se, with Se (out of 3 Se) at 0.09 Å and ZnAl2 at 1.47 Å beneath it as cut", "2 Se (out of 3 Se), with MnAl2 at 1.45 Å beneath it as cut"]}, "method": {"name": "r²SCAN+rVV10 on a slab, with HSE06 for the band edges that are marked so", "program": "dft", "known_error": "Magnets with a gap are untested, and on ten faces of other crystals ionisation energies were on average 0.8 eV too low in r²SCAN and 0.4 eV off in HSE06, and up to 1.7 and 1.1 too low."}, "notes": ["The slab was started in the crystal's magnetic order, and no other was tried at the face.", "The band edges are the crystal's own, and leave out the face's states in the gap, which either side may hold.", "The moments are sizes, for each element's outermost atoms, however deep those lie. Each is within a sphere whose radius is about 0.4 of its atom's shortest bond, so a change in that bond at the face changes the value by that alone.", "The cut isn't flat, but goes round some atoms.", "The cut breaks 3.3 Al–Se (2.40 Å), 1.7 Mn–Se (2.52 Å) and 1.7 Zn–Se (2.47 Å) bonds per nm², for the two new faces together.", "The slab's two sides differ, so its energy and stress are their means, and any pair of numbers is in the order of the terminations.", "The slab's atoms weren't shaken in DFT, so any distortion that orders the orbitals at the face may have been missed. In our tests with a U on six faces whose ions have a choice of orbitals, shaking lowered two surface energies, by 12 and 23%.", "The slab is bare and stoichiometric. A learned potential (PET-OMat) chose its cut and starting positions, from which r²SCAN+rVV10 relaxed it, with its middle held. A reconstruction may have been missed.", "The remaining notes are on the crystal's structure and ground state.", "Without a U, the gap in r²SCAN+rVV10 of a compound with moments on an open d shell can be several times too narrow.", "r²SCAN+rVV10 can choose the wrong magnetic order, or give one to a crystal that really has none."], "structure": {"cell": {"a": 5.595, "c": 10.819}, "sites": [["Zn", "1a", 0, 0, 0], ["Mn", "1d", 0.5, 0.5, 0.5], ["Al", "1b", 0, 0, 0.5], ["Al", "1c", 0.5, 0.5, 0], ["Al", "2g", 0, 0.5, 0.2479], ["Se", "4h", 0.2334, 0.2468, 0.6348], ["Se", "4h", 0.2481, 0.7372, 0.8689]], "relaxed_in": "r²SCAN+rVV10", "starting_structure": "a calculated one, made by putting other elements into a structure from the Materials Project or the Crystallography Open Database and relaxing it with the learned potential PET-OMat", "slab": {"atoms": 84, "thickness_A": 16.8, "surface_cell": {"a": 11.19, "b": 12.18, "gamma": 117.3}}}, "values": {"mean_surface_energy_J_per_m2": 0.72, "ionisation_energy_eV": [6.95, 6.92], "electron_affinity_eV": [4.33, 4.3], "ionisation_energy_hse06_eV": [7.39, 7.38], "electron_affinity_hse06_eV": [4.06, 4.06], "filled_surface_states_above_valence_top_eV": 0.9, "mean_tensile_surface_stress_averaged_over_directions_N_per_m": 0.1, "outer_atoms_move_out_from_slab_middle_A": [{"Se": 0.12}, {"Se": {"least": 0.06, "greatest": 0.19}}], "moment_within_spheres_of_topmost_atoms_μB": [{"Mn": 4.26}, {"Mn": 4.21}], "their_moment_within_spheres_in_the_crystal_μB": [{"Mn": 4.27}, {"Mn": 4.27}]}, "ground_state": {"method": "r²SCAN+rVV10", "program": "dft", "energy_above_hull_meV_per_atom": 1, "magnetic_order": "antiferromagnetic"}, "run_times": {"this_property": ["The learned potential PET-OMat, first guess at the structure, which DFT may not use (28 atoms): 8 s on 4 vCPUs (Intel Xeon).", "The learned potential PET-OMat, screening and relaxations of candidate slabs, 5 runs: from 70 s (at most 96 atoms, 1 face) to 6.1 min (at most 167 atoms, 5 faces) on 16 vCPUs, summing to 14 min.", "r²SCAN+rVV10 single point, 24 runs (spin-polarised): from 15 s (28 atoms, 20 k-points) to 31 min (84 atoms, 50 k-points, cell with vacuum) on 16 vCPUs (AMD EPYC), summing to 96 min.", "r²SCAN+rVV10 single point (140 atoms, 25 k-points, spin-polarised, cell with vacuum): 19 min on 32 vCPUs (Intel Xeon).", "r²SCAN+rVV10 relaxation in a fixed cell, 6 runs (4 k-points, spin-polarised, cell with vacuum): from 66 s (56 atoms, 5 steps) to 8.6 min (140 atoms, 10 steps) on 16 vCPUs (AMD EPYC), summing to 21 min.", "r²SCAN+rVV10 single point with band energies, 4 runs (spin-polarised): from 12 s (28 atoms, 12 k-points, bands at 1 k-point) to 12 min (140 atoms, 4 k-points, bands at 14 k-points, cell with vacuum) on 16 vCPUs (AMD EPYC), summing to 26 min.", "HSE06 single point with band energies (28 atoms, 12 k-points, bands at 4 k-points, spin-polarised): 91 s on 32 vCPUs (AMD EPYC).", "HSE06 single point, 3 runs (spin-polarised, cell with vacuum): from 3.5 min (84 atoms, 1 k-point) to 6.9 min (56 atoms, 4 k-points) on 16 vCPUs (AMD EPYC), summing to 14 min.", "Together these used 57 vCPU-hours.", "These runs were for 6 cuts of its faces together."]}}